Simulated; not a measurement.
{"what": "Modifying a surface, as before an etch: added N, on bare Al(100)", "coverage": "8 N atoms in the cell, which is 6.3 per nm², or 1/2 for each (1×1) cell of the unreconstructed face", "series": "The coverage changes, through 1, 4, 8, 12, 16 and 24 in the cell.", "method": "Plane-wave PAW DFT in our DFT code, with a smooth cutoff centred on 570 eV, a Γ-centred 3×3 mesh, a dipole correction, and Gaussian smearing of 0.2 eV, extrapolated to zero. Slabs and gases were relaxed in r²SCAN+rVV10. RPBE and rev-vdW-DF2 are single points on the r²SCAN+rVV10 structures and lattice, and of those only rev-vdW-DF2 has dispersion. The cell keeps the untreated lattice, so a modified layer can be strained. Energies have no zero-point, thermal or spin–orbit terms, and none is a barrier. Each slab's energy had a search for lower electronic states, spin-polarised ones included. Each gas is the lowest of a few shapes, in each functional's own lowest spin, which needn't be the measured ground state.", "starting_surface": "Al₈₀, over 127.3 Å². The slab was cut from the bulk crystal, with 5 atomic layers. The lowest 2 are held at the bulk's places.", "search": "Basin hopping with short anneals, on the learned potentials PET-MAD-XS and PET-MAD-S (1.6), which have no spin, tried 13,861 structures, with the added atoms on the surface, in its bonds and beneath it. From the lowest, 400 more were tried on another learned potential. The lowest structures with other added elements were also tried here, first on a learned potential. The surface's own atoms could move, but none was added or lost. A structure didn't count if a molecule had come off, if two like added atoms had bonded, if one lay among the held atoms, or if it stood over 6 Å above the starting top. DFT calculated 20 of them and relaxed 7, with PET-MAD-S choosing the optimiser's steps. DFT ranked them without spin, apart from the few that had a search for lower states. The lowest in this cell needn't be the real surface's form, nor one that it can reach.", "known_errors": "This kind's check against measurements passed for structures, and missed for energies and levels. In r²SCAN+rVV10, 25 bond lengths of adatoms on metals, Si and Ge were off by a mean 1.3% (0.03 Å), and the commonest site was right in all 30 layers, though for I on Ni(100) the lowest structure was a rebuilt one, and not the measured overlayer. It overbound H, O, Cl and I on metals by a mean 12% of the bond to the free atom (0.41 eV in 14 cases, against a mark of 8%), and by 28% in the four with a halogen. On those 14, rev-vdW-DF2 erred by 12% and RPBE by 5%. They take the lowest calculated coverage, which can be below the measured one. In r²SCAN+rVV10, eight changes of a work function, ionisation energy or electron affinity were off by a mean 38% (0.51 eV, against a mark of 25%), and 11 of 12 measured signs were right. The largest error was 87% (2.6 eV), for O on diamond, where the search found a rebuilt layer that the real surface needn't have. Against nine measured enthalpies of reactions among main-group gases, the bare electronic energies were off by a mean 2% (0.16 eV) in r²SCAN+rVV10, 8% in RPBE, 5% in rev-vdW-DF2 and 2% in HSE06. Against four of tungsten's fluorides, which also lack spin–orbit coupling, r²SCAN+rVV10 overbound by a mean 7% (0.9 eV). Removal energies haven't been checked against measurements, and aren't etch rates. They can jump by several eV between coverages, with how well the hole heals. Of about 1,600 whose remaining atoms another calculation also reached, a fifth were over 10% lower with the rest in its lowest known form. RPBE's removal energies can be far below the others'. In one test each on Si, TiN and HfO₂, relaxing the slabs in RPBE at its own volume raised them by 1, 5 and 19% (up to 0.65 eV), which closed under a fifth of that difference. A second search, twice as hard and from another seed, ended over 0.05 eV a cell above or below the first in 3 of 78 plain overlayers, and in 33 of 76 rebuilt layers. Those 33 differed by a median 3% of the mean reaction energy (0.04 eV), and four by over 10%. On the same structures and one k-point, VASP differed from our DFT code by a mean 0.7% in both 173 reaction energies (0.01 eV) and 100 removal energies (0.03 eV). Lower structures can still have been missed. A rebuilt layer's shift of levels depends on the structure that its search ended in, which all the methods share. In 76 such layers a second search moved it by a mean 22% (0.24 eV) in r²SCAN+rVV10, and by up to 2 eV, with a change of sign. It moved 78 plain overlayers' shifts by a mean 4%, and seven of those by 0.05 to 0.5 eV.", "lowest_structure_in_r²SCAN+rVV10": "Back bonds broken in the cell: 35. Added atoms that lie beneath a neighbour: 2. Atoms other than H, N, O, S and halogens that lie over 1.2 Å from the starting places that they best match: 11 Al (up to 2.0 Å). With so many moved, another matching of the atoms could give far fewer broken and new bonds. New bonds among the surface's own atoms: 8 Al–Al.", "reaction_energies_eV (negative is downhill)": [{"reaction": "1/2 N₂(g) → N(surface)", "mean_from_the_starting_surface": {"r²SCAN+rVV10": -1.97, "RPBE": -1.33, "rev-vdW-DF2": -1.89}, "methods_on_its_sign": "they agree", "mean_from_4_to_8_in_the_cell": {"r²SCAN+rVV10": -2.22, "RPBE": -1.59, "rev-vdW-DF2": -2.13}}, {"reaction": "N(g) → N(surface)", "mean_from_the_starting_surface": {"r²SCAN+rVV10": -6.76, "RPBE": -6.39, "rev-vdW-DF2": -7.04}, "methods_on_its_sign": "they agree"}, {"reaction": "NH₃(g) → N(surface) + 3/2 H₂(g)", "mean_from_the_starting_surface": {"r²SCAN+rVV10": -0.97, "RPBE": -0.53, "rev-vdW-DF2": -1.04}, "methods_on_its_sign": "they agree"}], "taking_off_an_atom": {"about": "The energy to take one atom of the surface into the gas, alone or with ligands from within 5 Å. PET-MAD-S ranked up to 12 unlike atoms that have enough within that reach, mostly with only their own and the nearest others, and DFT relaxed what the easiest of those left behind. That had no further search, so each value is an upper bound on its reaction's energy in this cell. A lone atom was taken from a modified site. Bonds and moves are net changes, since a like atom can drop into the hole. Only these products were tried.", "from_this_surface": [{"leaves_as": "Al(g)", "its_unpaired_electrons_in_r²SCAN+rVV10": 1, "energy_eV": {"r²SCAN+rVV10": 3.97, "RPBE": 3.52, "rev-vdW-DF2": 3.53}, "methods_on_the_sign": "they agree", "bonds_cut": {"Al–Al": 10}, "net_bonds_gained_by_the_rest": {"Al–N": 2, "Al–Al": 3}, "atoms_tried": 7, "largest_move_of_the_rest_Å": 1.54}], "from_the_starting_surface": [{"leaves_as": "Al(g)", "its_unpaired_electrons_in_r²SCAN+rVV10": 1, "energy_eV": {"r²SCAN+rVV10": 4.15, "RPBE": 3.53, "rev-vdW-DF2": 3.69}, "methods_on_the_sign": "they agree", "bonds_cut": {"Al–Al": 8}, "atoms_tried": 1, "largest_move_of_the_rest_Å": 0.09}]}, "the_modified_layer": {"about": "All in r²SCAN+rVV10, as means over each group. For the surface's own atoms, two numbers are the values before and after the modification. Bonds are judged by distance. A back bond joins two of the starting surface's atoms, other than H and terminal groups, and counts as broken once it's 25% longer or another atom has gone into it. ICOHP (more negative for a stronger covalent bond, and not a bond energy) and the bond order ICOBI come from our DFT code's own, still provisional projection, and compare only between bonds of the same elements. Bader's charges are left out where their basins are in doubt. Löwdin's depend on the projection, and show only trends.", "added_atoms": [{"atoms": "4 N, bonded to 3 Al", "height_over_those_Å": 0.37, "Bader_charge_e": -2.44, "Löwdin_charge_e": -1.02, "N–Al": {"length_Å": 1.828, "ICOHP_eV": -6.56, "ICOBI": 0.8}}, {"atoms": "2 N, bonded to 4 Al, with at least one of those over 0.6 Å above it", "height_over_those_Å": 0.35, "Bader_charge_e": -2.58, "Löwdin_charge_e": -0.99, "N–Al": {"length_Å": 1.93, "range_Å": [1.87, 2.05], "ICOHP_eV": -5.1, "ICOBI": 0.6}}, {"atoms": "2 N, bonded to 4 Al", "height_over_those_Å": 0.47, "Bader_charge_e": -2.58, "Löwdin_charge_e": -1.0, "N–Al": {"length_Å": 1.93, "range_Å": [1.86, 2.05], "ICOHP_eV": -5.1, "ICOBI": 0.6}}], "lowest_and_highest_added_atom_over_the_starting_top_Å": [0.12, 1.12], "mean_distance_to_the_nearest_like_added_atom_Å": {"N": 3.08}, "the_surface's_atoms": [{"atoms": "8 Al, bonded to 1 N of the added atoms", "rise_Å": 0.18, "Bader_charge_e": [0.0, null], "change_of_Löwdin_charge_e": 0.28, "back_bonds_an_atom": {"before": 10.0, "kept": 8.2, "broken": 1.8, "new": {"Al": 1.0}}, "kept_back_bonds": {"to": "Al", "length_Å": [2.836, 2.887], "ICOHP_eV": [-1.84, -1.59], "ICOBI": [0.273, 0.224]}}, {"atoms": "4 Al, bonded to 2 N of the added atoms", "rise_Å": 0.49, "Bader_charge_e": [0.0, 1.57], "change_of_Löwdin_charge_e": 0.69, "back_bonds_an_atom": {"before": 8.0, "kept": 5.2, "broken": 2.8}, "kept_back_bonds": {"to": "Al", "length_Å": [2.842, 2.898], "ICOHP_eV": [-1.99, -1.57], "ICOBI": [0.31, 0.232]}}, {"atoms": "4 Al, bonded to 3 N of the added atoms", "rise_Å": 0.81, "Bader_charge_e": [0.0, 2.43], "change_of_Löwdin_charge_e": 1.08, "back_bonds_an_atom": {"before": 8.0, "kept": 5.8, "broken": 2.2}, "kept_back_bonds": {"to": "Al", "length_Å": [2.837, 3.164], "ICOHP_eV": [-2.13, -0.53], "ICOBI": [0.329, 0.051]}}], "broken_back_bonds_in_the_cell": 35}, "levels_eV": {"work_function_before_and_after": {"r²SCAN+rVV10": [4.42, 3.86], "RPBE": [4.24, 3.7], "rev-vdW-DF2": [4.44, 3.99]}, "its_change": {"r²SCAN+rVV10": -0.56, "RPBE": -0.54, "rev-vdW-DF2": -0.45}}, "other_structures": {"others_that_r²SCAN+rVV10_relaxed_to_within_0.01_to_0.2_eV_a_cell": 3, "some_with_other_sites_or_bonds (which needn't be the next lowest)": [{"r²SCAN+rVV10_energy_above_this_one_eV_a_cell": 3.0, "added_atoms": "6 N bonded to 5 Al; 2 N bonded to 4 Al. Broken bonds of the surface's own: 0."}]}, "structure": {"about": "Relaxed in r²SCAN+rVV10, in Cartesian Å, and without its 48 deepest atoms.", "cell": [[11.281, 0.0, 0.0], [0.0, 11.281, 0.0], [0.0, 0.0, 27.0]], "added": ["N 9.99 11.09 11.17", "N 6.93 11.09 11.17", "N 8.46 2.62 11.16", "N 8.46 8.26 11.11", "N 9.99 5.42 10.53", "N 6.94 5.42 10.53", "N 0.08 2.59 10.17", "N 5.56 2.59 10.17"], "others": ["Al 8.46 10.10 11.21", "Al 9.91 1.59 10.80", "Al 7.01 1.59 10.80", "Al 2.82 5.45 10.66", "Al 8.46 4.36 10.66", "Al 9.99 7.33 10.62", "Al 6.93 7.33 10.62", "Al 5.30 4.46 10.47", "Al 0.34 4.46 10.47", "Al 4.24 7.87 10.41", "Al 1.40 7.87 10.41", "Al 0.11 10.25 10.35", "Al 5.53 10.25 10.35", "Al 2.82 10.29 10.34", "Al 1.52 1.40 9.87", "Al 4.12 1.40 9.87", "Al 9.91 5.54 8.49", "Al 7.01 5.54 8.49", "Al 4.22 5.69 8.28", "Al 1.43 5.69 8.28", "Al 11.25 2.93 8.16", "Al 5.67 2.93 8.16", "Al 5.71 8.32 8.13", "Al 11.21 8.32 8.13", "Al 8.46 8.09 8.09", "Al 2.82 8.42 8.03", "Al 8.46 0.15 7.95", "Al 8.46 3.05 7.94", "Al 2.82 2.97 7.92", "Al 11.28 11.24 7.86", "Al 5.64 11.24 7.86", "Al 2.82 11.25 7.81"]}, "run_times": ["r²SCAN+rVV10 relaxation of the starting surface in our DFT code, with other functionals' single points (80 atoms): 483 s on 16 vCPUs (AMD EPYC).", "r²SCAN+rVV10 relaxations of a gas in our DFT code, with other functionals' single points, 5 runs (1 to 4 atoms): 29 to 1,029 s each on 8 vCPUs (AMD EPYC, Intel Xeon).", "relaxations with the treatment undone, on the learned potential PET-MAD-S (1.6): 27 s on 32 vCPUs (AMD EPYC 9755).", "r²SCAN+rVV10 relaxations of the surfaces that products leave behind, in our DFT code, with other functionals' single points, 2 runs (79 to 87 atoms): 446 to 526 s each on 32 vCPUs (AMD EPYC 9755, Intel Xeon).", "basin hopping on the learned potentials PET-MAD-XS and PET-MAD-S (1.6), 2 runs (88 atoms): 1,376 to 1,581 s each on 16 vCPUs (AMD EPYC).", "random changes to structures, with no calculation, 2 runs: 5 to 7 s each on 4 vCPUs (AMD EPYC).", "relaxations with a learned potential, and not DFT, 3 runs (88 atoms): 1 to 31 s each on one shared H100.", "r²SCAN+rVV10 relaxations of a coverage's candidates in our DFT code, with other functionals' single points (88 atoms): 954 s on 32 vCPUs (AMD EPYC)."]}